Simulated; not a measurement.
{"formula": "Sb2Se3", "space_group": "Pnma", "property": "the electronic permittivity and Born charges in a chosen functional, on the same structure", "method": {"name": "the electrons' response, starting from the crystal as relaxed in r²SCAN+rVV10", "program": "our DFT code", "settings": {"functional": "hse06"}, "as_run": ["Our DFT code calculated the response to a field by perturbation theory in HSE06, on the structure from r²SCAN+rVV10."], "in_general": "Perturbation theory in the chosen functional, with no U, gives the electrons' response to a uniform field, with local fields and exchange and correlation. The structure and magnetic order stay the ground state's, so a difference between functionals is the electrons' alone. Against about 20 crystals' measurements, the mean permittivity in PBEsol was typically 10% high, in r²SCAN 4% high and in HSE06 2% off, more at narrow gaps. Our DFT code, or in a repeat VASP, gives the permittivity and the Born charges, and our own scripts impose the crystal's symmetry and the charges' sum rule, and take square roots for the indices."}, "notes": ["Our DFT code calculated the response to a field by perturbation theory in HSE06, on the structure from r²SCAN+rVV10."], "caution": "Some of these results are doubtful; see the notes after them.", "structure": {"cell": {"a": 12.01, "b": 3.989, "c": 11.599}, "sites": [["Sb", "4c", 0.0302, 0.25, 0.1708], ["Sb", "4c", 0.3551, 0.25, 0.9615], ["Se", "4c", 0.053, 0.25, 0.6287], ["Se", "4c", 0.2105, 0.25, 0.306], ["Se", "4c", 0.372, 0.25, 0.5541]], "relaxed_in": "r²SCAN+rVV10", "starting_structure": "a measured one from the Crystallography Open Database"}, "values": {"electronic_permittivity_in_HSE06": null, "refractive_index_in_HSE06": null, "birefringence_in_HSE06": null}, "notes_on_the_results": {"notes": ["This tool's values are printed only as calculated, and are too unsure to count as results. The response to a field didn't converge with the k-points of our usual mesh, and no finer one was run.", "Electronic permittivity ε∞, with the ions held: 8.53 along a, 15.63 along b and 14.77 along c, with a mean of 12.98. Well below the gap and above the vibrations, the mean gives a refractive index of 3.602, and the birefringence is 1.033.", "Born charges in e, as means over directions: Sb1 +4.73 (principal values +1.81, +5.40 and +6.99), Sb2 +4.71 (principal values +2.31, +4.49 and +7.32), Se1 −3.28 (principal values −4.37, −4.13 and −1.33), Se2 −2.90 (principal values −4.06, −3.46 and −1.17), Se3 −3.26 (principal values −4.53, −3.94 and −1.32)."]}, "run_times": {"this_calculation": ["Our DFT code, HSE06 single point (20 atoms, 20 k-points): 6.2 min on 16 vCPUs (Intel Xeon).", "Our DFT code, HSE06 DFPT permittivity and Born charges with their ground state (20 atoms, 20 k-points): 57 min on 32 vCPUs (Intel Xeon).", "Our DFT code, r²SCAN DFPT permittivity and Born charges with their ground state, 2 runs (20 atoms): 3.5 min (20 k-points) and 16 min (40 k-points, 960-point k-mesh for the field's response in a reduced basis) on 16 vCPUs.", "Together these used 37 vCPU-hours."]}}